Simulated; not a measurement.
{"material": "amorphous Si₀.₆Al₀.₄O₁.₈ on monolayer MoS₂", "family": "amorphous insulators on monolayer channels", "design": {"channel": "MoS2", "host": "Si", "guest": "Al", "share": 0.4, "nitrogen": 0}, "what": "one cell of amorphous Si₀.₆Al₀.₄O₁.₈", "formula": "Al16O72Si24", "method": "Quenched from the melt with the learned potential PET-MAD, which also gave the vibrations, and relaxed with its cell in r²SCAN (our DFT code). The gap with vibrations is from one snapshot, so its difference from the gap at rest is noisy. A gap is at Γ. It passes over one filled level for every 20 anions, and up to as many empty ones that are spread over fewer than ten atoms. The optical permittivity is from r²SCAN in VASP.", "check_against_measurements": {"summary": "This method failed its check, against 20 barriers for holes by photoemission on MoS₂ and WS₂ of one or more layers. A change of insulator was 1.31 eV off (root mean square), where 0.5 was allowed and predicting no change gives 1.28. The values were 1.0 eV off, and the worst, one each of TiO₂ and ZnO, 2.5 eV. Three changes of channel on silica were 0.95 eV off, against 0.57. Six conduction edges by internal photoemission were from 0.4 eV too low to 1.4 eV too high. These figures are from before hydrogen was tethered to the anions in the melt. The channel's gap, which the barrier for electrons subtracts, is unchecked, as are the density, the permittivity and the bonds.", "properties": {}}, "caveats": ["By our own rule, a cell is partly crystallised if its cations' strongest Bragg peak is over half a perfect crystal's. Glassy ones have 0.15 to 0.4 of it, and some lie between.", "The hybrid's gaps of these glasses can miss those of real films by about 2 eV either way. Silica's is 9.9 eV against a measured 8.9 (Afanas'ev and Stesmans, 2000)."], "quench_ps": 13.8, "partly_crystallised": false, "density_g_cm3": 2.245, "optical_permittivity_zz": 2.175, "gap_ev": {"r2scan": 4.944, "hse06": 6.05, "dielectric_dependent_pbe0": 8.983, "dielectric_dependent_pbe0_with_vibrations": 8.829}, "cations": {"Al": {"anions_around": 4.062, "median_bond_angstrom": 1.77}, "Si": {"anions_around": 4.0, "median_bond_angstrom": 1.612}}, "largest_force_left_ev_angstrom": 0.054, "structure_from_learned_potential": {"lattice_angstrom": [[11.839, 0.0, 0.0], [0.0, 11.839, 0.0], [0.0, 0.0, 11.839]], "sites_fractional": [["Al", 0.7343, 0.5473, 0.5868], ["O", 0.7042, 0.836, 0.7999], ["Si", 0.8535, 0.3132, 0.8222], ["O", 0.2377, 0.3499, 0.1896], ["Si", 0.5443, 0.5208, 0.1281], ["Al", 0.0539, 0.3287, 0.4588], ["Al", 0.1131, 0.1929, 0.9801], ["O", 0.8677, 0.2689, 0.9479], ["O", 0.691, 0.2224, 0.6037], ["O", 0.2312, 0.5342, 0.0648], ["O", 0.7172, 0.3391, 0.7966], ["Si", 0.3516, 0.0115, 0.3262], ["Si", 0.8018, 0.1383, 0.6511], ["O", 0.6785, 0.5928, 0.84], ["O", 0.3306, 0.7233, 0.9095], ["O", 0.3164, 0.975, 0.2034], ["O", 0.2608, 0.0062, 0.4245], ["Si", 0.1509, 0.4255, 0.0993], ["O", 0.4704, 0.9571, 0.3673], ["Al", 0.9799, 0.595, 0.2214], ["O", 0.0801, 0.9489, 0.2064], ["O", 0.3949, 0.3711, 0.3681], ["Al", 0.8772, 0.5215, 0.4068], ["Si", 0.3031, 0.6089, 0.154], ["O", 0.9054, 0.901, 0.7041], ["O", 0.8364, 0.999, 0.8917], ["O", 0.4449, 0.2721, 0.9095], ["O", 0.1602, 0.0799, 0.6444], ["O", 0.201, 0.8828, 0.0209], ["O", 0.8653, 0.124, 0.5338], ["Si", 0.9853, 0.8561, 0.177], ["Si", 0.3843, 0.2466, 0.4183], ["O", 0.7356, 0.0362, 0.706], ["O", 0.0179, 0.0862, 0.0127], ["O", 0.8786, 0.8826, 0.2587], ["Si", 0.154, 0.6678, 0.6321], ["Al", 0.1452, 0.5724, 0.4007], ["O", 0.7726, 0.4861, 0.0213], ["Si", 0.9094, 0.0077, 0.0048], ["O", 0.0804, 0.7763, 0.6062], ["O", 0.643, 0.2328, 0.0214], ["O", 0.8101, 0.3035, 0.1811], ["Si", 0.2063, 0.1296, 0.7608], ["Al", 0.1927, 0.1048, 0.5067], ["O", 0.629, 0.4629, 0.2134], ["O", 0.5163, 0.2824, 0.7092], ["Al", 0.8296, 0.2608, 0.3232], ["Si", 0.3855, 0.9752, 0.8461], ["Si", 0.6661, 0.5446, 0.9628], ["Si", 0.4362, 0.2073, 0.7905], ["O", 0.1541, 0.4201, 0.3956], ["Al", 0.1923, 0.9891, 0.1218], ["O", 0.6423, 0.4408, 0.6114], ["O", 0.934, 0.8829, 0.0497], ["Si", 0.7349, 0.7413, 0.4943], ["Si", 0.63, 0.1781, 0.4764], ["Al", 0.7832, 0.2188, 0.0566], ["O", 0.2201, 0.1393, 0.084], ["Si", 0.605, 0.9471, 0.3872], ["O", 0.6901, 0.6867, 0.6212], ["O", 0.67, 0.9853, 0.2756], ["O", 0.8858, 0.1151, 0.3235], ["O", 0.8544, 0.7954, 0.5042], ["O", 0.6397, 0.8213, 0.4365], ["O", 0.3315, 0.7366, 0.1239], ["O", 0.208, 0.6196, 0.5167], ["O", 0.4995, 0.2107, 0.4807], ["O", 0.9147, 0.3635, 0.395], ["O", 0.2472, 0.5778, 0.2822], ["O", 0.1162, 0.3368, 0.0082], ["O", 0.0081, 0.9667, 0.4776], ["O", 0.274, 0.2282, 0.4915], ["O", 0.3139, 0.2145, 0.7352], ["O", 0.6402, 0.0429, 0.4823], ["Si", 0.9857, 0.4663, 0.6651], ["O", 0.4899, 0.6883, 0.7529], ["O", 0.0202, 0.7247, 0.1773], ["Si", 0.3169, 0.8169, 0.0082], ["Si", 0.7971, 0.932, 0.7773], ["O", 0.1162, 0.1941, 0.8352], ["O", 0.4097, 0.9164, 0.9698], ["O", 0.2634, 0.6887, 0.7099], ["O", 0.5526, 0.4395, 0.0054], ["O", 0.8188, 0.0745, 0.0994], ["O", 0.5999, 0.6256, 0.0558], ["O", 0.0635, 0.1762, 0.4411], ["O", 0.6985, 0.2447, 0.3835], ["O", 0.7487, 0.6064, 0.4447], ["O", 0.4209, 0.5396, 0.1762], ["O", 0.0697, 0.57, 0.6881], ["Al", 0.3192, 0.2195, 0.1626], ["Si", 0.368, 0.7412, 0.7775], ["O", 0.004, 0.5959, 0.3744], ["O", 0.2616, 0.0334, 0.8442], ["O", 0.8786, 0.2125, 0.7318], ["O", 0.4468, 0.2762, 0.1225], ["Al", 0.8078, 0.006, 0.2374], ["O", 0.8463, 0.5355, 0.2539], ["Al", 0.6325, 0.7146, 0.7627], ["Al", 0.7685, 0.4493, 0.1652], ["Si", 0.6382, 0.3306, 0.6866], ["Al", 0.2766, 0.4274, 0.3111], ["O", 0.9246, 0.4232, 0.7813], ["O", 0.3666, 0.1593, 0.3028], ["O", 0.3848, 0.8764, 0.7522], ["O", 0.8791, 0.5094, 0.577], ["Al", 0.9668, 0.8597, 0.5772], ["O", 0.4743, 0.0763, 0.8118], ["O", 0.0432, 0.3653, 0.5976], ["Si", 0.9577, 0.0836, 0.4421], ["Si", 0.5253, 0.2954, 0.0154], ["O", 0.0483, 0.478, 0.1683]]}, "structure_after_r2scan": {"lattice_angstrom": [[11.91, -0.314, -0.126], [-0.314, 11.644, 0.292], [-0.126, 0.292, 12.056]], "sites_fractional": [["Al", 0.7451, 0.5496, 0.5809], ["O", 0.7132, 0.8223, 0.7999], ["Si", 0.8484, 0.3105, 0.8188], ["O", 0.2308, 0.344, 0.1982], ["Si", 0.5457, 0.5225, 0.1263], ["Al", 0.0536, 0.3321, 0.4634], ["Al", 0.1139, 0.19, 0.9806], ["O", 0.856, 0.2712, 0.946], ["O", 0.6903, 0.2168, 0.6017], ["O", 0.2304, 0.5339, 0.0696], ["O", 0.7159, 0.3352, 0.7858], ["Si", 0.3463, 0.006, 0.3352], ["Si", 0.8021, 0.1364, 0.6487], ["O", 0.6752, 0.5823, 0.8396], ["O", 0.3262, 0.7276, 0.9051], ["O", 0.3108, 0.9666, 0.2159], ["O", 0.2566, 0.9979, 0.4315], ["Si", 0.1474, 0.4209, 0.1043], ["O", 0.4666, 0.9553, 0.374], ["Al", 0.9815, 0.5849, 0.2197], ["O", 0.076, 0.9421, 0.2002], ["O", 0.3955, 0.3705, 0.3654], ["Al", 0.8823, 0.5236, 0.4073], ["Si", 0.3097, 0.6078, 0.1533], ["O", 0.917, 0.9069, 0.7201], ["O", 0.8244, 0.0012, 0.8923], ["O", 0.4518, 0.2803, 0.8997], ["O", 0.1545, 0.082, 0.6469], ["O", 0.2055, 0.8794, 0.0235], ["O", 0.8696, 0.1312, 0.5361], ["Si", 0.9727, 0.8527, 0.1754], ["Si", 0.3858, 0.2419, 0.4176], ["O", 0.7391, 0.023, 0.6968], ["O", 0.0048, 0.0927, 0.0109], ["O", 0.8734, 0.879, 0.2599], ["Si", 0.1584, 0.677, 0.6276], ["Al", 0.1556, 0.5797, 0.3978], ["O", 0.7712, 0.4891, 0.0276], ["Si", 0.8949, 0.0117, 0.0062], ["O", 0.0825, 0.7847, 0.6169], ["O", 0.6353, 0.2363, 0.0302], ["O", 0.8076, 0.3016, 0.1825], ["Si", 0.206, 0.1289, 0.7605], ["Al", 0.1859, 0.0941, 0.5083], ["O", 0.6262, 0.4596, 0.2124], ["O", 0.514, 0.2893, 0.6955], ["Al", 0.8316, 0.2612, 0.3241], ["Si", 0.3899, 0.9789, 0.8398], ["Si", 0.6661, 0.5453, 0.9658], ["Si", 0.436, 0.2172, 0.7845], ["O", 0.1612, 0.4251, 0.4058], ["Al", 0.1949, 0.978, 0.1254], ["O", 0.6526, 0.436, 0.5923], ["O", 0.9156, 0.8835, 0.0527], ["Si", 0.738, 0.7493, 0.497], ["Si", 0.631, 0.1778, 0.4745], ["Al", 0.7763, 0.2219, 0.0588], ["O", 0.2173, 0.1329, 0.0855], ["Si", 0.6013, 0.9473, 0.3888], ["O", 0.6922, 0.681, 0.6194], ["O", 0.6667, 0.9872, 0.2783], ["O", 0.8824, 0.1132, 0.3288], ["O", 0.8512, 0.8183, 0.5199], ["O", 0.6379, 0.82, 0.4382], ["O", 0.3421, 0.7378, 0.1175], ["O", 0.2052, 0.6461, 0.5086], ["O", 0.5025, 0.2074, 0.4766], ["O", 0.9182, 0.3635, 0.3975], ["O", 0.2556, 0.5778, 0.2806], ["O", 0.1149, 0.334, 0.0125], ["O", 0.0161, 0.9777, 0.4898], ["O", 0.2794, 0.2168, 0.4919], ["O", 0.3121, 0.2218, 0.7338], ["O", 0.6416, 0.0412, 0.481], ["Si", 0.9895, 0.4634, 0.6608], ["O", 0.4898, 0.6884, 0.7582], ["O", 0.0057, 0.7213, 0.1713], ["Si", 0.3187, 0.8182, 0.0026], ["Si", 0.8021, 0.9282, 0.7805], ["O", 0.1242, 0.1882, 0.8393], ["O", 0.4131, 0.9213, 0.9646], ["O", 0.2699, 0.6916, 0.7041], ["O", 0.5504, 0.443, 0.0073], ["O", 0.8108, 0.0741, 0.1002], ["O", 0.6069, 0.6297, 0.0524], ["O", 0.0656, 0.1832, 0.4393], ["O", 0.7018, 0.2496, 0.3838], ["O", 0.7633, 0.6203, 0.4445], ["O", 0.4245, 0.539, 0.172], ["O", 0.0783, 0.5681, 0.6801], ["Al", 0.3117, 0.2176, 0.1669], ["Si", 0.372, 0.7436, 0.7773], ["O", 0.0137, 0.5923, 0.3679], ["O", 0.265, 0.0263, 0.835], ["O", 0.8735, 0.2093, 0.7355], ["O", 0.4342, 0.2755, 0.1127], ["Al", 0.8043, 0.0032, 0.2395], ["O", 0.8455, 0.5297, 0.2584], ["Al", 0.634, 0.7044, 0.7583], ["Al", 0.7634, 0.4472, 0.1686], ["Si", 0.6404, 0.3273, 0.675], ["Al", 0.274, 0.4232, 0.3157], ["O", 0.9255, 0.4224, 0.7754], ["O", 0.3635, 0.1564, 0.3051], ["O", 0.3959, 0.8816, 0.75], ["O", 0.8862, 0.5092, 0.5708], ["Al", 0.9712, 0.8691, 0.5947], ["O", 0.4771, 0.0869, 0.8066], ["O", 0.0412, 0.3613, 0.5994], ["Si", 0.9567, 0.0895, 0.4471], ["Si", 0.5198, 0.2966, 0.0138], ["O", 0.0469, 0.4698, 0.1701]]}, "run_times": ["r²SCAN and HSE06 on the channel in our DFT code, 2 runs (3 to 12 atoms): 8 to 30 s each on 16 vCPUs (AMD EPYC, Intel Xeon).", "melt, quench and vibrations of the glass with PET-MAD, 6 runs (112 atoms): 2,626 to 3,510 s each on 4 vCPUs (AMD EPYC).", "r²SCAN relaxation of the glass in our DFT code, 6 runs (112 atoms): 91 to 248 s each on 16 vCPUs (AMD EPYC, Intel Xeon).", "levels of the glass in our DFT code, once with HSE06 and twice with dielectric-dependent PBE0, 6 runs (112 atoms): 170 to 353 s each on 16 vCPUs (AMD EPYC, Intel Xeon).", "melt and quench of the film with PET-MAD, 16 runs (138 atoms): 815 to 1,371 s each on 4 vCPUs (Intel Xeon).", "relaxation of the sheet on the film with PET-MAD and D3, 16 runs (174 atoms): 247 to 867 s each on 4 vCPUs (AMD EPYC, Intel Xeon).", "r²SCAN+rVV10 relaxation of the stack in our DFT code, 16 runs (174 atoms): 50 to 108 s each on 16 vCPUs (AMD EPYC, Intel Xeon)."]}